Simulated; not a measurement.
{"film": "ScSi", "face": "ScSi(010)", "precursor": "Sc(Me-amd)Cp2", "co_reactants": ["SiH4"], "abbreviations": {"HMe-amd": "N,N'-dimethylacetamidine, C4H10N2", "Me-amd": "N,N'-dimethylacetamidinate, C4H9N2", "CpH": "cyclopentadiene, C5H6", "Cp": "cyclopentadienyl, C5H5"}, "about": "A calculated cycle of thermal atomic layer deposition (ALD), in growth on one face of the film itself, so it says nothing of nucleation on another material. Its values are calculated, and use a measurement only where they say so. The precursor and the process may never have been tried, and volatility wasn't calculated. * marks an adsorbed species, (g) a gas and (s) a solid. Formulas show which atoms are joined, and no multiple bonds.", "caveat": "In rev-vdW-DF2's tests of this slab with Cl, CO and an adatom, a finer k-mesh than the energies' moved an energy of adsorption by up to 0.01 eV (0.6%), a wider cell (where the site was the same) by 0.007 eV (0.3%), and more held layers by 0.02 eV (1.1%), where the percentages are of those energies' mean size. Its low work function can bring the program's warning of density in the vacuum, but 7.5 Å more vacuum moved the energies of HN(CH₃)₂, CH₃ and Br by at most 0.001 eV (0.1% of their binding).", "series": ["Thermal ALD on ScSi(010) with SiH4, in which the metal's precursor changes", "Thermal ALD on ScSi(010) from Sc(Me-amd)Cp2, in which the co-reactant changes", "Thermal ALD from Sc(Me-amd)Cp2 and SiH4, in which the film or its face changes"], "conditions": "Sc(Me-amd)Cp2 at 10 Pa for 2 s, then SiH4 at 100 Pa for 10 s, each followed by 5 s in vacuum.", "method": {"slab": "The slab was cut from the crystal at rev-vdW-DF2's lattice (a = 3.975, b = 9.870, c = 3.658 Å), and is 7.6 Å thick, with its lowest 50% of atoms held and Sc and Si outermost. In rev-vdW-DF2 it had the lowest surface energy of 26 endings of 9 low-index faces that aren't polar, each in its smallest cell, at chemical potentials midway between those of the film's equilibria with its two neighbouring solids.", "dft": "Plane-wave PAW DFT in our DFT code. Each adsorbed fragment and each step was calculated alone on a slab about 11 to 14 Å wide. Learned potentials proposed poses and paths, and rev-vdW-DF2 gave the structures and the adsorbates' harmonic vibrations. r²SCAN+rVV10, optB88-vdW and RPBE are single points on those. optB88-vdW is close kin to rev-vdW-DF2, so their agreement shows little. RPBE has no dispersion, and can leave a molecule unbound on those structures, which acts as a false barrier to its landing, so its kinetics means little for bulky precursors.", "network": "The steps were listed by rule: the loss of each ligand, the scissions of small fragments, chosen transfers of H and of ligands, and the ways to volatile products. A step outside that list may be faster. A metal complex or silane that any of our cycles doses is taken only in the pose in which it lands, even where a step makes it on the face. Some have a form that is lower by 0.2 to about 2 eV, so such a step can be far too slow. A larger ligand breaks down only by the one or two routes that a rough search with the learned potential PET-MAD found easiest, and takes H in one order. That choice matters: for one Ru precursor, adding other cycles' carbon fragments cut the growth 7 to 600 times, and the precursor's own deposition thousands of times.", "rates": "Harmonic transition-state theory, on the adsorbates' own modes less a saddle's lowest, with those under 50 cm⁻¹ raised to that, and ideal gases with their full entropy. There's no tunnelling, and equivalent paths count once. Diffusion and a molecule's landing in its adsorbed state are assumed to have no barrier. An atom joins or leaves a solid, with no barrier, as a bare adatom. On a flat face a lone one usually lies well above the solid, so the last ligand may leave more easily at a real step or island. A metal atom can also do so with one of the face's O, as at a kink, and in a further run with one halogen. Either can give etching, which may or may not be real. Where DFT's layers of a compound film's own elements, or of Al or Zn, gather into islands, atoms also pass straight between those and the solids, which can speed etching as well as growth, though a step's values are a lone adatom's. Other atoms first have to leave theirs.", "simulation": "Our own mean-field rate equations, with 15 sites a nm² and nothing fitted to measurements, ran from the clean face for up to 100 cycles. Residues can go on building up for thousands, so even a growth that isn't marked as still changing may later fall, or stop. By-products never return, one with a metal, Si or B but no C or H leaves no faster than its vapour pressure in that functional allows (where it isn't also a reactant, and the calculated solids and 100 Pa of O2 can make it up; RPBE's is often many powers of ten above the others', and can give false etching), and the face keeps its structure. In a cycle, residues stay on top and block the face, and a solid that their chemical potentials favour is only noted. The precursor was also run by itself, on the steps that all its cycles on this face share, and once more with its metal's carbides, nitrides, oxides and phosphides free to grow and one atomic layer of the film within reach. Any carbon of its own can also become graphite, with no barrier, in a third such run, and in no other. In those three its own O, and its N except on a nitride, are crowded as its other fragments are. No other solid has a surface of its own, so the model can miss the growth of an oxide that ends a real window. The cycles ended sooner only where they repeated exactly, or were very slow to integrate. Any others are marked as still changing if their deposit varied by over 5% plus 0.005 atoms a nm² in the last 30, unless they swing. A swing's mean can depend on the time steps. The metal and each calculated compound of the film's two elements can grow, with no barrier to nucleation or to mixing, though a bare metal atom reaches a compound only through its pure solid, and one atomic layer of the earlier film can react in each cycle, or in the whole of a reactant's run by itself. Many windows rest on that depth. Si or B that nothing takes up stays adsorbed, so its dose limits itself by assumption. Bare foreign adatoms that are under 1e-20 a site name no solid, unless the face also holds islands of them, or bare carbon chains.", "crowding": "A fragment's binding weakens as in DFT's layers of it, or of one with the same two or more atoms other than H, and steeply beyond the densest, which a small cell can make too sharp for a large ligand. Any other, and NH3, is raised by the layer's spreading pressure times its van der Waals footprint, and if it's volatile by at most its binding. Any attraction in DFT's layers is left out, unless single atoms gather into islands. A gas with a calculated vapour pressure counts as volatile above 1e-4 Pa, a sharp switch that can itself start or stop the growth. Only this cycle's own layers lend their curves, so another cycle on this face may crowd the same fragment differently. A molecule that may lie on top of the layer takes almost no room, so one that evaporates slowly can pile up past a layer. A metal complex's saddle is raised as its reactants are, and any other by the mean of its two sides. There are no hydrogen bonds between unlike species, so NH3 and H2O are hindered too much. In 5678 of our rev-vdW-DF2 calculations of a fragment or a saddle in a layer of another, made after this rule was chosen, the mean rise was 0.52 eV, and 0.80 eV by this rule, whose mean error was 0.50 eV (77% of the rises' mean size). 40% of those layers were of O, CO, Cl or F, and 75% on pure metals. A full layer can jam, since a step's products need their whole size in it, which can give a false lack of growth. Growth can be very sensitive to those sizes: making one residue 7% smaller cut one cycle's a hundredfold, and giving fragments that differ only in H their own sizes, in place of one, moved some onsets by over 200 K, in several functionals alike. The model also assumes that H crowds only H, that bare metal atoms crowd only each other, that a co-reactant's own O, N, halogen, Si, B, Al or Zn species crowd only each other (but for O beside a halide or oxide precursor), and that all the rest crowd each other. In DFT's layers those groups do crowd each other. The assumption stands in for a real layer's defects and for reactions on top of it, so the groups' amounts can add up to more than a real face holds. One further run has a single group. Where a layer was calculated in two cells, and its lone fragment binds more strongly in the wider one than in the narrower, that gain is left out, as is any smaller repulsion."}, "checks_against_measurements": ["This model missed our pass mark against published processes (70% of each outcome right, and temperatures within 50 K, better than guessing their median and 75% in order). So did an earlier version, whose cases guided its changes. It ran at its own doses, on flat faces, and is fitted to no case, but wasn't built blind to any. Growth counted, self-limited or not, at any temperature that the paper tried, unless one foreign solid stayed favoured. The figures are rev-vdW-DF2's. Its new cases are too few for a pass. Of 6 processes that grew the metal, it grew it in 3, but all of those are just old cases with one more dose. In 6 that grew an oxide or a nitride, it grew no metal, but nothing else either. For 7 precursors, its temperatures of decomposition were a mean 219 K from the published ones (42% of the absolute temperature; +162 K with its sign), or 120 K (23%; +40 K) if their carbon can become graphite, against 85 K for guessing their median. Many of the published ones are only upper bounds, and one is disputed. On the old cases, which are no test of the changes, it grew the metal in 19 of the 24 that did (RPBE in 4, and rev-vdW-DF2 in 2 if every adsorbate crowds every other), and wrongly in 3 of the 11 that didn't. It was off by 78 K (16%; +58 K) in 18 lowest reported temperatures of growth, against 47 K for guessing, and by 267 K (50%; +255 K) in 8 of decomposition, or 126 K (24%; +37 K) with graphite, against 86 K. Temperatures outside 50 to 650 °C count as those ends, and without graphite 9 of the 15 precursors didn't decompose below 650 °C. Most of the processes that grew the metal burn the ligands of Ru, Rh or Ir, and none confirms the model's growth from a chloride, or of a silicide or an aluminide.", "The model also missed our pass mark on published processes for Co, Cu, Ni, Pt, W and four nitrides, with no silicide or aluminide among them. They were listed beforehand, but the model was then changed after runs on closely related cycles, and a few weren't calculated. In rev-vdW-DF2 it grew the metal in 13 of 15 that did (7 if every adsorbate crowds every other, and 4 in RPBE), though two of those were only a Cu precursor's own decomposition. The count stayed at 13 until more of nitrogen's steps were added, which made it 14, but that came after these results had been seen, so the gain is no test. It grew the metal in just 2 of 12 more that had been set aside as poorer tests. It grew a conducting nitride in 2 of 10 that did, and only from 450 °C. Of 28 that gave an oxide, another nitride or nothing, it wrongly grew the conductor in 11 (4 with that crowding), and nothing in 14. With O₂ or O₃ as the only co-reactant, all 12 processes of Co, Cu, Ni and W really gave oxides, but it gave the metal in 7. It was off by a mean 122 K (23% of the absolute temperature; +89 K with its sign) in 11 lowest reported temperatures of growth, most of all on the nitrides, against 79 K for guessing their median. In 11 temperatures of decomposition, many only bounds and none on Cu or Ni, it was off by 264 K (51%; +264 K), or 135 K (26%; +84 K) with graphite, against 66 K. Those figures count as 650 °C the 2 that didn't grow below that, and the 7 that didn't decompose (1 with graphite).", "Against the tabulated enthalpies of 26 whole reactions of 12 precursors (halides, carbonyls and RuO₄), for each molecule of precursor, the mean absolute error was 1.57 eV (47% of the mean size) in rev-vdW-DF2, 1.59 (47%) in r²SCAN+rVV10, 1.94 (57%) in optB88-vdW and 1.76 (52%) in RPBE. Every one was too far uphill in every method, so the methods' spread doesn't show this error. VASP repeated three of them in all but RPBE, and was a further 0.05 to 0.36 eV uphill (2% to 13% of the error). In rev-vdW-DF2, 93 differences between them of over 0.3 eV (5.1 on average) were 15% off, and 95% had the right sign. So rev-vdW-DF2 missed our pass mark (0.5 eV and 15%). For 3 that burn two precursors' ligands, the mean absolute error was 5.53 eV (8.9% of the mean size) in rev-vdW-DF2, 4.46 (7.1%) in r²SCAN+rVV10, 5.67 (9.1%) in optB88-vdW and 4.88 (7.8%) in RPBE. So rev-vdW-DF2 missed our pass mark (the same).", "Against 15 barriers of small molecules on Ru, Rh, Ir and NiAl, derived from measurements (three are those of functionals that match molecular beams, one of them RPBE), the mean absolute error was 0.41 eV (46% of the mean size) in rev-vdW-DF2, 0.50 (55%) in r²SCAN+rVV10, 0.35 (39%) in optB88-vdW and 0.16 (18%) in RPBE. On average rev-vdW-DF2 put the 7 from the gas 0.56 eV (77%) too low, the 5 splittings on the surface 0.29 eV (31%) too low and the 3 recombinations 0.28 eV (22%) too high. In rev-vdW-DF2, 29 differences between them of over 0.2 eV (0.87 on average) were 58% off, and 86% had the right sign. So rev-vdW-DF2 missed our pass mark (0.2 eV and 25%, with differences under 50% off and 85% right in sign). RPBE met it. Trends between faces are barely tested. No measured case had a halogen, a precursor or a large ligand, or was on Mo or a silicide.", "Against 9 binding energies of H, O and small molecules on Ru, Rh and Ir, derived from measurements, the mean absolute error was 0.33 eV (29% of the mean size) in rev-vdW-DF2, 0.49 (43%) in r²SCAN+rVV10, 0.33 (29%) in optB88-vdW and 0.29 (25%) in RPBE. In rev-vdW-DF2, all of them were too strong. RPBE's error is mostly that of NH₃ and two alkanes, which it binds too weakly or not at all. In rev-vdW-DF2, 7 differences between them of over 0.2 eV (0.61 on average) were 25% off, and 100% had the right sign. So rev-vdW-DF2 missed our pass mark (0.2 eV and 25%, with differences under 50% off and 85% right in sign). Trends between faces are barely tested. No measured case had a halogen, a precursor or a large ligand, or was on Mo or a compound."], "this_network": {"fragments": 85, "steps": {"with a saddle": 122, "with no saddle on their lowest proposed path": 3, "with an estimated top": 3, "left out for want of a value": 1}, "layers": 18, "left_out": ["Sc(Me-amd)Cp2* + H* → ScCp2* + HMe-amd*"]}, "how_steps_are_given": "Each functional's list is the reaction energy and the barrier (electronic, in eV), and log10 of the rate constant per second at 200, 300 and 400 °C. All are for the bare face, and count from reactants that lie apart, so crowding changes them. A rate is the constant times each reactant's coverage, and a landing's is for one site at its dose's pressure. The bonds and the prefactor are rev-vdW-DF2's, and the prefactor goes with the electronic barrier at 300 °C. The lists of fastest steps rank only scissions, chosen transfers and desorption, and not additions or most other reverse steps, which may be faster.", "cycle": {"simulation": "rev-vdW-DF2's at 400 °C", "outcome": "no growth of ScSi, with solid SiC favoured", "route": "A closed route for one unit of film, which doesn't run at any useful rate. It's pieced together from the commonest steps in any of that simulation's cycles, with a preference for taking up a co-reactant and for ordinary by-products.", "net": {"reaction": "Sc(Me-amd)Cp2(g) + SiH4(g) → ScSi(s) + 5/2 CpH(g) + 3/2 HCN(g) + 13/4 H2(g) + 1/4 N2(g)", "agreement": "The functionals disagree on the sign at 300 °C, where they differ by up to 1.77 eV, or 186% of its mean size.", "by_other_methods": {"about": "Enthalpy at 298 K, partly from measurement. The gases and the solid's free atoms are in each method, in Gaussians, with rev-vdW-DF2's vibrations. The atoms condense by their elements' measured enthalpies of sublimation (CRC Handbook, 2000), and a compound forms from its elements in rev-vdW-DF2. It has no spin–orbit coupling, whose lowering of a heavy atom would put deposition further downhill. No rate or simulation uses it. Against the tabulated enthalpies of 12 reductions of gaseous halides and oxides by H₂, the mean absolute error was 0.46 eV (20% of the mean size) in ωB97M-V, 0.55 (23%) in ωB97M(2) and 0.35 (15%) in CCSD(T). So ωB97M-V missed our pass mark (0.5 eV and 15%). On the 26 reactions by which the slabs' methods were checked, the mean absolute error was 0.72 eV (21% of the mean size) in ωB97M-V, 0.85 (25%) in ωB97M(2) and 0.32 (9.4%) in CCSD(T). On the 3 that burn ligands, the mean absolute error was 1.68 eV (2.7% of the mean size) in ωB97M-V, 1.68 (2.7%) in ωB97M(2) and 0.32 (2.1%) in CCSD(T) (on the 1 that gave a value). No scored case had Rh or Ir.", "enthalpy_at_25_°C_eV": {"CCSD(T)": 5.15, "ωB97M-V": 5.18, "ωB97M(2)": 5.18}}}, "doses": [{"dose": "Sc(Me-amd)Cp2", "sum": "5/4 Sc(Me-amd)Cp2(g) + Si* → ScSi(s) + 1/4 Sc(CH3NC(CH3)NCH2)* + 5/2 CpH(g) + 1/2 cyclo[CCCCHCH]* + 3/2 HCN(g) + 17/8 H2(g) + 1/2 N*", "steps": [{"step": "Sc(Me-amd)Cp2(g) → Sc(Me-amd)Cp2*", "times": "5/4", "rev-vdW-DF2": [-2.62, 0.0, 3.7, 3.7, 3.6], "r²SCAN+rVV10": [-2.67, 0.0, 3.7, 3.7, 3.6], "optB88-vdW": [-2.8, 0.0, 3.7, 3.7, 3.6], "RPBE": [0.06, 0.06, -6.1, -5.9, -5.7]}, {"step": "Sc(Me-amd)Cp2* → Sc(Me-amd)(Cp)* + (Cp)*", "times": "5/4", "rev-vdW-DF2": [-0.71, 0.1, 12.4, 12.6, 12.7], "r²SCAN+rVV10": [-0.68, 0.09, 12.5, 12.6, 12.7], "optB88-vdW": [-0.67, 0.07, 12.7, 12.8, 12.9], "RPBE": [-1.14, 0.0, 13.0, 13.1, 13.1], "bonds_at_the_saddle": "Sc–C 3.10 Å", "log10_prefactor": 13.4}, {"step": "Sc(Me-amd)(Cp)* → Sc(Me-amd)* + (Cp)*", "times": "5/4", "rev-vdW-DF2": [1.22, 1.71, -4.7, -1.6, 0.6], "r²SCAN+rVV10": [1.19, 1.7, -4.5, -1.5, 0.7], "optB88-vdW": [1.2, 1.64, -3.9, -0.9, 1.2], "RPBE": [1.04, 1.59, -3.4, -0.5, 1.5], "bonds_at_the_saddle": "Sc–C 3.18 Å", "log10_prefactor": 13.5}, {"step": "Sc(Me-amd)* → Sc(CH3NC(CH3)NCH2)* + H*", "times": "5/4", "rev-vdW-DF2": [0.11, 1.01, 3.6, 5.2, 6.3], "r²SCAN+rVV10": [0.11, 1.07, 2.9, 4.6, 5.8], "optB88-vdW": [0.07, 1.01, 3.6, 5.2, 6.3], "RPBE": [0.16, 1.1, 2.6, 4.4, 5.6], "bonds_at_the_saddle": "C–H 1.71 Å", "log10_prefactor": 14.1}, {"step": "Sc(CH3NC(CH3)NCH2)* → Sc* + CH3NC(CH3)NCH2*", "rev-vdW-DF2": [1.33, 1.63, -4.8, -1.7, 0.4], "r²SCAN+rVV10": [1.5, 1.83, -6.8, -3.5, -1.1], "optB88-vdW": [1.31, 1.59, -4.3, -1.4, 0.7], "RPBE": [1.13, 1.56, -4.0, -1.1, 0.9], "bonds_at_the_saddle": "Sc–N 4.23 Å", "log10_prefactor": 12.6}, {"step": "CH3NC(CH3)NCH2* → CH3NC(CH3)N* + CH2*", "rev-vdW-DF2": [-0.04, 1.3, 0.6, 2.9, 4.5], "r²SCAN+rVV10": [-0.09, 1.41, -0.6, 1.9, 3.7], "optB88-vdW": [-0.08, 1.22, 1.4, 3.6, 5.1], "RPBE": [-0.13, 0.7, 3.0, 4.7], "bonds_at_the_saddle": "C–N 2.28 Å", "log10_prefactor": 14.3}, {"step": "CH3NC(CH3)N* → CH3CNCH3* + N*", "rev-vdW-DF2": [0.52, 1.04, 1.6, 3.4, 4.7], "r²SCAN+rVV10": [0.6, 1.09, 1.1, 3.0, 4.3], "optB88-vdW": [0.5, 1.04, 1.5, 3.3, 4.6], "RPBE": [0.79, 1.46, -2.9, -0.3, 1.5], "bonds_at_the_saddle": "C–N 1.95 Å", "log10_prefactor": 12.5}, {"step": "CH3CNCH3* → CH3NCCH2* + H*", "rev-vdW-DF2": [-0.31, 0.74, 5.6, 6.7, 7.4], "r²SCAN+rVV10": [-0.33, 0.8, 5.0, 6.1, 7.0], "optB88-vdW": [-0.32, 0.76, 5.4, 6.5, 7.3], "RPBE": [0.05, 1.14, 1.3, 3.1, 4.4], "bonds_at_the_saddle": "C–H 1.71 Å", "log10_prefactor": 13.1}, {"step": "CH3NCCH2* → CH3NCCH* + H*", "rev-vdW-DF2": [-0.14, 0.87, 5.5, 6.9, 7.8], "r²SCAN+rVV10": [-0.17, 0.9, 5.1, 6.6, 7.6], "optB88-vdW": [-0.21, 0.82, 6.0, 7.3, 8.2], "RPBE": [-0.19, 0.87, 5.4, 6.8, 7.8], "bonds_at_the_saddle": "C–H 1.86 Å", "log10_prefactor": 14.5}, {"step": "CH3NCCH* → CH3N* + CHC*", "rev-vdW-DF2": [0.88, 1.4, -0.9, 1.6, 3.3], "r²SCAN+rVV10": [0.93, 1.47, -1.7, 0.9, 2.8], "optB88-vdW": [0.81, 1.34, -0.3, 2.1, 3.7], "RPBE": [0.96, 1.49, -1.9, 0.7, 2.6], "bonds_at_the_saddle": "C–N 2.18 Å", "log10_prefactor": 13.8}, {"step": "CH3N* → CH2N* + H*", "rev-vdW-DF2": [-0.01, 0.71, 7.3, 8.3, 9.0], "r²SCAN+rVV10": [-0.01, 0.77, 6.7, 7.8, 8.6], "optB88-vdW": [-0.07, 0.71, 7.2, 8.3, 9.0], "RPBE": [-0.14, 0.65, 7.9, 8.8, 9.5], "bonds_at_the_saddle": "C–H 1.69 Å", "log10_prefactor": 14.5}, {"step": "CH2N* → HCN* + H*", "rev-vdW-DF2": [0.19, 0.78, 5.9, 7.1, 7.9], "r²SCAN+rVV10": [0.18, 0.86, 5.0, 6.4, 7.3], "optB88-vdW": [0.11, 0.78, 5.9, 7.1, 7.9], "RPBE": [0.17, 0.87, 4.9, 6.3, 7.2], "bonds_at_the_saddle": "C–H 1.60 Å", "log10_prefactor": 13.9}, {"step": "CHC* → C2* + H*", "rev-vdW-DF2": [-0.18, 0.83, 5.2, 6.5, 7.5], "r²SCAN+rVV10": [-0.22, 0.86, 4.8, 6.2, 7.2], "optB88-vdW": [-0.19, 0.89, 4.5, 6.0, 7.0], "RPBE": [-0.1, 0.98, 3.6, 5.2, 6.3], "bonds_at_the_saddle": "C–H 1.62 Å", "log10_prefactor": 13.8}, {"step": "CH2* → CH* + H*", "rev-vdW-DF2": [-0.17, 0.93, 4.3, 5.8, 6.9], "r²SCAN+rVV10": [-0.21, 1.01, 3.5, 5.1, 6.3], "optB88-vdW": [-0.22, 0.93, 4.3, 5.8, 6.9], "RPBE": [-0.18, 1.0, 3.5, 5.2, 6.3], "bonds_at_the_saddle": "C–H 1.65 Å", "log10_prefactor": 14.0}, {"step": "C2* + CH* → CHCC*", "times": "1/2", "rev-vdW-DF2": [-0.28, 1.09, 1.1, 3.1, 4.6], "r²SCAN+rVV10": [-0.22, 1.19, 0.0, 2.2, 3.8], "optB88-vdW": [-0.27, 1.14, 0.6, 2.7, 4.2], "RPBE": [-0.32, 1.17, 0.3, 2.4, 4.0], "bonds_at_the_saddle": "C–C 2.10 Å", "log10_prefactor": 12.7}, {"step": "CH* → C* + H*", "times": "1/2", "rev-vdW-DF2": [0.51, 1.23, 0.9, 3.0, 4.5], "r²SCAN+rVV10": [0.59, 1.33, -0.1, 2.2, 3.8], "optB88-vdW": [0.5, 1.21, 1.2, 3.2, 4.7], "RPBE": [0.7, 0.3, 2.5, 4.1], "bonds_at_the_saddle": "C–H 1.84 Å", "log10_prefactor": 13.8}, {"step": "(Cp)* + H* → CpH*", "times": "5/2", "rev-vdW-DF2": [0.98, 1.2, 0.1, 2.3, 3.9], "r²SCAN+rVV10": [1.05, 1.3, -1.0, 1.4, 3.1], "optB88-vdW": [1.03, 1.28, -0.8, 1.6, 3.3], "RPBE": [1.17, 1.3, -1.0, 1.5, 3.2], "bonds_at_the_saddle": "C–H 1.38 Å", "log10_prefactor": 12.9}, {"step": "CpH* → CpH(g)", "times": "5/2", "rev-vdW-DF2": [1.43, 1.43, 1.7, 4.3, 6.1], "r²SCAN+rVV10": [1.5, 1.5, 0.9, 3.7, 5.6], "optB88-vdW": [1.49, 1.49, 1.0, 3.8, 5.7], "RPBE": [0.31, 0.31, 13.0, 13.1, 13.1], "log10_prefactor": 16.9}, {"step": "CHCC* + H* → CHCHC*", "times": "1/2", "rev-vdW-DF2": [-0.42, 1.19, 0.1, 2.3, 3.8], "r²SCAN+rVV10": [-0.43, -1.0, 1.4, 3.1], "optB88-vdW": [-0.4, 1.25, -0.5, 1.8, 3.4], "RPBE": [-0.47, 1.26, -0.6, 1.7, 3.3], "bonds_at_the_saddle": "C–H 1.62 Å", "log10_prefactor": 12.8}, {"step": "CHCHC* + C2* → CCHCHCC*", "times": "1/2", "rev-vdW-DF2": [0.15, 1.11, 0.4, 2.5, 4.0], "r²SCAN+rVV10": [0.25, 1.2, -0.5, 1.7, 3.3], "optB88-vdW": [0.23, 1.18, -0.3, 1.9, 3.5], "RPBE": [0.22, 1.22, -0.7, 1.6, 3.2], "bonds_at_the_saddle": "C–C 1.92 Å", "log10_prefactor": 12.3}, {"step": "CCHCHCC* → cyclo[CCCCHCH]*", "times": "1/2", "rev-vdW-DF2": [-0.82, 0.22, 10.2, 10.7, 11.0], "r²SCAN+rVV10": [-0.88, 0.27, 9.8, 10.3, 10.7], "optB88-vdW": [-0.79, 0.23, 10.2, 10.6, 11.0], "RPBE": [-0.9, 0.24, 10.1, 10.6, 10.9], "bonds_at_the_saddle": "C–C 2.30 Å", "log10_prefactor": 12.6}, {"step": "C* + N* → CN*", "times": "1/2", "rev-vdW-DF2": [-0.91, 1.04, 2.2, 4.1, 5.5], "r²SCAN+rVV10": [-1.04, 1.02, 2.4, 4.3, 5.6], "optB88-vdW": [-0.96, 1.01, 2.5, 4.4, 5.7], "RPBE": [-1.39, 0.86, 4.1, 5.7, 6.8], "bonds_at_the_saddle": "C–N 2.06 Å", "log10_prefactor": 13.2}, {"step": "CN* + H* → HCN*", "times": "1/2", "rev-vdW-DF2": [0.59, 1.15, 0.8, 2.9, 4.3], "r²SCAN+rVV10": [0.69, 1.25, -0.4, 1.9, 3.5], "optB88-vdW": [0.64, 1.23, -0.2, 2.1, 3.7], "RPBE": [0.65, 1.23, -0.1, 2.1, 3.7], "bonds_at_the_saddle": "C–H 1.42 Å", "log10_prefactor": 13.0}, {"step": "HCN* → HCN(g)", "times": "3/2", "rev-vdW-DF2": [1.78, 1.78, -2.2, 1.1, 3.3], "r²SCAN+rVV10": [1.89, 1.89, -3.3, 0.1, 2.5], "optB88-vdW": [1.86, 1.86, -3.0, 0.3, 2.7], "RPBE": [1.28, 1.28, 3.1, 5.4, 7.0], "log10_prefactor": 16.7}, {"step": "2 H* → H2*", "times": "17/8", "rev-vdW-DF2": [0.55, 1.13, 2.1, 4.2, 5.7], "r²SCAN+rVV10": [0.62, 1.21, 1.3, 3.5, 5.1], "optB88-vdW": [0.6, 1.19, 1.5, 3.7, 5.2], "RPBE": [0.55, 1.19, 1.5, 3.7, 5.2], "bonds_at_the_saddle": "H–H 1.36 Å", "log10_prefactor": 14.1}, {"step": "H2* → H2(g)", "times": "17/8", "rev-vdW-DF2": [0.22, 0.22, 11.9, 12.1, 12.3], "r²SCAN+rVV10": [0.24, 0.24, 11.7, 11.9, 12.1], "optB88-vdW": [0.22, 0.22, 11.8, 12.1, 12.2], "RPBE": [0.05, 0.05, 13.0, 13.1, 13.1], "log10_prefactor": 14.0}, {"step": "Sc* → Sc(s)"}, {"step": "Sc(s) + Si* → ScSi(s)"}]}, {"dose": "SiH4", "sum": "1/4 Sc(CH3NC(CH3)NCH2)* + 1/2 cyclo[CCCCHCH]* + SiH4(g) + 1/2 N* → 1/4 Sc(Me-amd)Cp2(g) + 9/8 H2(g) + 1/4 N2(g) + Si*", "steps": [{"step": "SiH4(g) → SiH4*", "rev-vdW-DF2": [-1.08, 0.0, 5.2, 5.1, 5.1], "r²SCAN+rVV10": [-1.17, 0.0, 5.2, 5.1, 5.1], "optB88-vdW": [-1.11, 0.0, 5.2, 5.1, 5.1], "RPBE": [-0.63, 0.0, 5.2, 5.1, 5.1]}, {"step": "SiH4* → SiH3* + H*", "rev-vdW-DF2": [-0.27, 0.28, 10.5, 11.0, 11.2], "r²SCAN+rVV10": [-0.27, 0.33, 10.0, 10.5, 10.8], "optB88-vdW": [-0.31, 0.3, 10.3, 10.7, 11.1], "RPBE": [-0.31, 0.31, 10.3, 10.7, 11.0], "bonds_at_the_saddle": "Si–H 2.06 Å", "log10_prefactor": 13.4}, {"step": "SiH3* → SiH2* + H*", "rev-vdW-DF2": [-0.17, 0.23, 10.7, 10.9, 11.1], "r²SCAN+rVV10": [-0.18, 0.24, 10.5, 10.8, 11.0], "optB88-vdW": [-0.1, 0.31, 9.8, 10.2, 10.5], "RPBE": [-0.03, 0.41, 8.7, 9.3, 9.7], "bonds_at_the_saddle": "Si–H 1.97 Å", "log10_prefactor": 12.9}, {"step": "SiH2* → SiH* + H*", "rev-vdW-DF2": [-0.46, 0.2, 11.2, 11.6, 11.8], "r²SCAN+rVV10": [-0.52, 0.22, 11.0, 11.4, 11.7], "optB88-vdW": [-0.5, 0.22, 11.1, 11.5, 11.7], "RPBE": [-0.5, 0.22, 11.0, 11.4, 11.7], "bonds_at_the_saddle": "Si–H 2.05 Å", "log10_prefactor": 13.3}, {"step": "SiH* → Si* + H*", "rev-vdW-DF2": [-0.17, 0.4, 9.0, 9.7, 10.2], "r²SCAN+rVV10": [-0.24, 0.42, 8.8, 9.5, 10.1], "optB88-vdW": [-0.21, 0.41, 8.9, 9.6, 10.1], "RPBE": [-0.25, 0.41, 8.9, 9.6, 10.2], "bonds_at_the_saddle": "Si–H 2.40 Å", "log10_prefactor": 13.2}, {"step": "Sc(CH3NC(CH3)NCH2)* + H* → Sc(Me-amd)*", "times": "1/4", "rev-vdW-DF2": [-0.11, 0.89, 3.4, 5.0, 6.1], "r²SCAN+rVV10": [-0.11, 0.97, 2.6, 4.4, 5.6], "optB88-vdW": [-0.07, 0.94, 2.9, 4.6, 5.8], "RPBE": [-0.16, 0.94, 2.9, 4.6, 5.8], "bonds_at_the_saddle": "C–H 1.71 Å", "log10_prefactor": 12.9}, {"step": "cyclo[CCCCHCH]* + H* → cyclo[CCCHCHCH]*", "times": "1/2", "rev-vdW-DF2": [-0.27, 1.11, 0.7, 2.8, 4.3], "r²SCAN+rVV10": [-0.25, 1.17, 0.1, 2.3, 3.8], "optB88-vdW": [-0.2, 1.18, 0.0, 2.2, 3.7], "RPBE": [-0.27, 1.17, 0.2, 2.3, 3.9], "bonds_at_the_saddle": "C–H 1.66 Å", "log10_prefactor": 12.6}, {"step": "cyclo[CCCHCHCH]* + H* → cyclo[CCHCHCHCH]*", "times": "1/2", "rev-vdW-DF2": [-0.13, 1.08, 1.9, 3.9, 5.3], "r²SCAN+rVV10": [-0.09, 1.16, 1.1, 3.2, 4.7], "optB88-vdW": [-0.15, 1.11, 1.6, 3.7, 5.1], "RPBE": [-0.4, 1.15, 1.1, 3.2, 4.7], "bonds_at_the_saddle": "C–H 1.82 Å", "log10_prefactor": 13.4}, {"step": "cyclo[CCHCHCHCH]* + H* → (Cp)*", "times": "1/2", "rev-vdW-DF2": [-0.44, 1.13, 1.2, 3.3, 4.8], "r²SCAN+rVV10": [-0.42, 1.24, 0.0, 2.3, 3.9], "optB88-vdW": [-0.38, 1.25, 0.0, 2.3, 3.9], "RPBE": [-0.47, 1.26, -0.1, 2.2, 3.8], "bonds_at_the_saddle": "C–H 1.59 Å", "log10_prefactor": 13.2}, {"step": "Sc(Me-amd)* + (Cp)* → Sc(Me-amd)(Cp)*", "times": "1/4", "rev-vdW-DF2": [-1.22, 0.49, 7.9, 8.8, 9.4], "r²SCAN+rVV10": [-1.19, 0.51, 7.8, 8.6, 9.3], "optB88-vdW": [-1.2, 0.44, 8.5, 9.2, 9.8], "RPBE": [-1.04, 0.55, 7.3, 8.2, 8.9], "bonds_at_the_saddle": "Sc–C 3.18 Å", "log10_prefactor": 13.1}, {"step": "Sc(Me-amd)(Cp)* + (Cp)* → Sc(Me-amd)Cp2*", "times": "1/4", "rev-vdW-DF2": [0.71, 0.81, 2.7, 4.3, 5.3], "r²SCAN+rVV10": [0.68, 0.78, 3.1, 4.6, 5.6], "optB88-vdW": [0.67, 0.74, 3.5, 4.9, 5.8], "RPBE": [1.14, 1.14, -1.2, 1.0, 2.6], "bonds_at_the_saddle": "Sc–C 3.10 Å", "log10_prefactor": 11.4}, {"step": "Sc(Me-amd)Cp2* → Sc(Me-amd)Cp2(g)", "times": "1/4", "rev-vdW-DF2": [2.62, 2.62, -5.8, -0.9, 2.4], "r²SCAN+rVV10": [2.67, 2.67, -6.3, -1.4, 2.0], "optB88-vdW": [2.8, 2.8, -7.7, -2.6, 1.0], "RPBE": [-0.06, 0.0, 13.0, 13.1, 13.1], "log10_prefactor": 22.1}, {"step": "2 H* → H2*", "times": "9/8", "values": "as above"}, {"step": "H2* → H2(g)", "times": "9/8", "values": "as above"}, {"step": "2 N* → N2*", "times": "1/4", "note": "Its lowest proposed path had no saddle. Any further barrier is the height of a pose on that path over the lowest one.", "rev-vdW-DF2": [1.14, -0.7, 1.8, 3.6], "r²SCAN+rVV10": [1.19, 1.27, -0.4, 2.1, 3.8], "optB88-vdW": [1.19, 1.34, -1.2, 1.4, 3.2], "RPBE": [0.78, 1.22, 0.1, 2.5, 4.1], "log10_prefactor": 13.2}, {"step": "N2* → N2(g)", "times": "1/4", "rev-vdW-DF2": [0.76, 0.76, 8.2, 9.5, 10.4], "r²SCAN+rVV10": [0.73, 0.73, 8.6, 9.8, 10.7], "optB88-vdW": [0.82, 0.82, 7.6, 9.0, 10.0], "RPBE": [0.24, 0.24, 13.0, 13.1, 13.1], "log10_prefactor": 16.2}]}]}, "competing_reactions": {"fastest_steps_of_each_reactant_and_ligand": {"Sc(Me-amd)Cp2*": [{"step": "Sc(Me-amd)Cp2* → Sc(Me-amd)(Cp)* + (Cp)*", "values": "as above"}, {"step": "Sc(Me-amd)Cp2* → Sc(cyclo[CCHCHCHCH])(Me-amd)(Cp)* + H*", "rev-vdW-DF2": [-0.24, 0.94, 5.0, 6.5, 7.5], "r²SCAN+rVV10": [-0.31, 0.99, 4.4, 6.0, 7.2], "optB88-vdW": [-0.29, 0.95, 4.9, 6.4, 7.5], "RPBE": [-0.32, 0.95, 4.9, 6.4, 7.5], "bonds_at_the_saddle": "C–H 1.67 Å", "log10_prefactor": 14.7}, {"step": "Sc(Me-amd)Cp2* → ScCp2* + Me-amd*", "rev-vdW-DF2": [-0.17, 0.87, 4.5, 6.2, 7.3], "r²SCAN+rVV10": [-0.22, 0.84, 4.9, 6.5, 7.6], "optB88-vdW": [-0.09, 0.85, 4.7, 6.3, 7.5], "RPBE": [-0.82, 0.54, 8.1, 9.1, 9.8], "bonds_at_the_saddle": "Sc–N 2.65 Å", "log10_prefactor": 13.8}, {"step": "Sc(Me-amd)Cp2* → Sc(Me-amd)Cp2(g)", "values": "as above"}], "SiH4*": [{"step": "SiH4* → SiH3* + H*", "values": "as above"}, {"step": "SiH4* → SiH4(g)", "rev-vdW-DF2": [1.08, 1.08, 4.1, 6.0, 7.4], "r²SCAN+rVV10": [1.17, 1.17, 3.1, 5.2, 6.7], "optB88-vdW": [1.11, 1.11, 3.8, 5.8, 7.2], "RPBE": [0.63, 0.63, 8.9, 10.0, 10.8], "log10_prefactor": 15.6}], "Me-amd*": [{"step": "Me-amd* → CH3NC(CH3)NCH2* + H*", "rev-vdW-DF2": [0.45, 1.42, -0.4, 1.9, 3.6], "r²SCAN+rVV10": [0.49, 1.54, -1.6, 0.9, 2.7], "optB88-vdW": [0.4, 1.45, -0.7, 1.7, 3.4], "RPBE": [0.57, 1.53, -1.6, 0.9, 2.7], "bonds_at_the_saddle": "C–H 1.84 Å", "log10_prefactor": 14.4}, {"step": "Me-amd* → CH3CNCH3* + CH3N*", "rev-vdW-DF2": [0.76, 1.65, -4.0, -1.2, 0.8], "r²SCAN+rVV10": [0.86, 1.8, -5.7, -2.6, -0.3], "optB88-vdW": [0.73, 1.56, -3.2, -0.5, 1.5], "RPBE": [0.98, 2.02, -8.0, -4.5, -2.0], "bonds_at_the_saddle": "N–C 2.12 Å", "log10_prefactor": 13.3}], "(Cp)*": [{"step": "(Cp)* → cyclo[CCHCHCHCH]* + H*", "rev-vdW-DF2": [0.44, 1.57, -2.5, 0.2, 2.0], "r²SCAN+rVV10": [0.42, 1.66, -3.5, -0.7, 1.3], "optB88-vdW": [0.38, 1.62, -3.1, -0.3, 1.6], "RPBE": [0.47, 1.72, -4.1, -1.2, 0.8], "bonds_at_the_saddle": "C–H 1.59 Å", "log10_prefactor": 13.9}]}, "the_precursor_alone": {"about": "One dose and purge of the precursor on the clean face at 400 °C, in rev-vdW-DF2's simulation.", "gases_given_off_less_taken_up_per_nm2": {"H2(g)": 3.6, "Sc(Me-amd)Cp2(g)": -0.86, "CpH(g)": 0.0084}, "left_on_each_nm2": {"cyclo[CCCCHCH]*": 1.3, "N*": 0.48, "Sc(Me-amd)(Cp)*": 0.41, "CN*": 0.39, "CHCC*": 0.27, "C*": 0.11}, "one_of_its_routes": "Sc(Me-amd)Cp2(g) → Sc(Me-amd)(Cp)* + cyclo[CCCCHCH]* + 3/2 H2(g)", "steps": [{"step": "Sc(Me-amd)Cp2(g) → Sc(Me-amd)Cp2*", "values": "as above"}, {"step": "Sc(Me-amd)Cp2* → Sc(Me-amd)(Cp)* + (Cp)*", "values": "as above"}, {"step": "(Cp)* → cyclo[CCHCHCHCH]* + H*", "values": "as above"}, {"step": "cyclo[CCHCHCHCH]* → cyclo[CCCHCHCH]* + H*", "rev-vdW-DF2": [0.13, 1.21, 2.5, 4.4, 5.8], "r²SCAN+rVV10": [0.09, 1.25, 2.1, 4.1, 5.5], "optB88-vdW": [0.15, 1.26, 2.0, 4.0, 5.4], "RPBE": [0.4, 1.56, -1.2, 1.3, 3.1], "bonds_at_the_saddle": "C–H 1.82 Å", "log10_prefactor": 15.0}, {"step": "cyclo[CCCHCHCH]* → cyclo[CCCCHCH]* + H*", "rev-vdW-DF2": [0.27, 1.38, -0.9, 1.5, 3.1], "r²SCAN+rVV10": [0.25, 1.43, -1.4, 1.0, 2.8], "optB88-vdW": [0.2, 1.38, -0.9, 1.5, 3.1], "RPBE": [0.27, 1.43, -1.4, 1.0, 2.7], "bonds_at_the_saddle": "C–H 1.66 Å", "log10_prefactor": 13.6}, {"step": "2 H* → H2*", "times": "3/2", "values": "as above"}, {"step": "H2* → H2(g)", "times": "3/2", "values": "as above"}]}, "by_thermodynamics": {"about": "Each reactant's most favourable overall reaction by itself or with the film, whatever its rate, among the calculated solids and this network's gases, by rev-vdW-DF2's free energy at 300 °C.", "Sc(Me-amd)Cp2": {"reaction": "21/2 ScSi(s) + Sc(Me-amd)Cp2(g) → 19/2 ScH2(s) + 2 ScN(s) + 21/2 SiC(s) + 7/2 C(s)", "agreement": "The functionals agree on the sign at 300 °C, where they differ by up to 9.52 eV, or 87% of its mean size."}, "SiH4": {"reaction": "SiH4(g) → Si(s) + 2 H2(g)", "agreement": "The functionals agree on the sign at 300 °C, where they differ by up to 0.24 eV, or 32% of its mean size."}}, "decomposition_in_the_gas": {"method": "Single points in Gaussian bases in our DFT code, on PBE0-D3(BJ) structures, for the single steps that a search with the learned potential OrbMol-v2 found likeliest. Saddles have transition-state theory's rates, and bonds that break without one a ceiling, from rejoining at every collision. The rates are for 10 Pa of the vapour in 100 Pa of N2, and are forward ones alone, so less is lost where the products rejoin. Surfaces, chains and routes of several steps aren't counted, and can be far faster. Against 5 measured rates of silanes' and aluminium alkyls' eliminations at high pressure, the rates were off by a mean factor of 18.1 in ωB97M-V, 19.8 in PBE0-D3(BJ) and 86.0 in r²SCAN-D4. As free-energy barriers, in ωB97M-V, 8 differences between them of over 0.2 eV (0.68 on average) were 29% off, and 100% had the right sign. So ωB97M-V missed our pass mark (tenfold, with differences under 50% off and 85% right in sign). No transition metal's rate was checked, nor the slowing at low pressure. These rates aren't in the simulation.", "Sc(Me-amd)Cp2": {"fastest_at_400_°C": "Sc(Me-amd)Cp2 → Sc(CH3)Cp2 + CH3NCNCH3", "doubts": ["The total lacks Sc(Me-amd)Cp2 → ScHCp2 + CH3NC(CH3)NCH2, which has no rate but may be faster."], "log10 of a ceiling on the calculated channels' forward rate per second at 200, 300 and 400 °C": {"ωB97M-V": [-14.4, -9.5, -6.1], "PBE0-D3(BJ)": [-13.9, -8.6, -5.5], "r²SCAN-D4": [-12.3, -7.7, -4.3], "ωB97M(2)": [-14.4, -9.6, -6.1], "CCSD(T)": [-14.2, -9.4, -6.0]}}, "SiH4": {"fastest_at_400_°C": "SiH4 → SiH2 + H2", "doubts": ["This molecule is one of the check's. At 837 °C and high pressure, ωB97M-V's rate for single molecules is 7.4 times too slow."], "log10 of the calculated channels' forward rate per second at 200, 300 and 400 °C": {"ωB97M-V": [-13.9, -9.4, -6.3], "PBE0-D3(BJ)": [-14.8, -10.2, -6.9], "r²SCAN-D4": [-15.2, -10.5, -7.2], "ωB97M(2)": [-14.9, -10.2, -7.0], "CCSD(T)": [-14.4, -9.8, -6.7]}}}}, "simulated_growth": {"about": "Simulated every 25 °C. Growth is the metal's atoms a nm² in the last cycle, and counts from 0.15. It's unlimited, as in chemical vapour deposition, if it's over 30 or if a dose of the precursor by itself still deposits over a quarter as much after 200 to 1,900 s of it, on the shared steps, which lack any traps or routes that this cycle's add. That deposit may then still be changing, by tenfold or more. What one reactant deposits otherwise is named at about that share, and etching is a net loss of the metal. Such rates assume an endless supply of gas. Self-limited growth needn't be saturated, since the cycle may clear the residues that stop a reactant by itself. A window is where growth is self-limited, the metal's share of the deposit is within 9 at.% of the film's, the precursor doesn't go on depositing with its residues, and no foreign solid is named. One is named only if it's favoured at the end of every dose (in unlimited growth, of the precursor's), among the elements and the incomplete set of compounds, nearly all binary, that were calculated. The face also has to hold over one atom a nm² of each of its foreign elements, even if only in whole ligands, so a solid may be favoured within a window too. Of several, the one that gains most for each of its atoms is named, though another may be more stable. All four functionals put every checked deposition from a halide, a carbonyl or RuO4 too far uphill, by about half of its enthalpy's mean size, so a lack of growth, or etching, may be false even where they agree.", "doubt": "As the precursor lands, a ligand already lets go of much of its hold on the metal, so its binding includes that, and its first barriers aren't those of the whole molecule. Whether a search finds such a form is partly chance, and can make similar precursors' binding differ by over 2 eV. The precursor's carbon has no sink in the model's main runs, so any that stays shuts the face, and limits the growth by assumption. A lack of deposition by the precursor alone, or a window's upper end, is therefore no sign that it's stable. In the other limit, if its carbon can also become graphite with no barrier, which may be too easy, the precursor alone first goes on depositing at 450 °C in rev-vdW-DF2. Only bare C atoms and chains become graphite, so any other fragments can jam the face, and delay that by over 100 K.", "rev-vdW-DF2": {"outcomes": {"50 to 650 °C": "no growth of ScSi, with solid SiC favoured"}, "°C": [100, 150, 200, 250, 300, 350, 400], "Sc in a cycle": [0, 0, 0, 0, 0.0051, 0, 0], "Si in a cycle": [0, 0, 0, 0, 0.0051, 0, 0], "Sc from the precursor alone, with no sink for its carbon": [0, 0, 0, 0, 0, 0.026, 0], "Sc from the precursor alone, if its residues can form solids, and its carbon graphite, with no barrier": [0, 0, 0, 0, 0, 0.021, 0.049], "C left in broken ligands by its first dose": [0, 0.0077, 0.18, 2.8, 5.8, 6.4, 8.1], "at_400_°C_where_the_cycles_give_no_growth": {"left_on_each_nm2": {"Si*": 21, "cyclo[CCCCHCH]*": 2.6, "N*": 1.6, "C2*": 0.62}, "most_limiting_step": "The face is still slowly filling with C, of which the doses remove less than they bring."}}, "r²SCAN+rVV10": {"outcomes": {"50 °C": "no growth of ScSi", "75 to 650 °C": "no growth of ScSi, with solid SiC favoured"}, "°C": [100, 150, 200, 250, 300, 350, 400], "Sc in a cycle": [0, 0, 0, 0, 0, 0, 0], "Si in a cycle": [0, 0, 0, 0, 0, 0, 0], "Sc from the precursor alone, with no sink for its carbon": [0, 0, 0, 0, 0, 0, 0.0099], "Sc from the precursor alone, if its residues can form solids, and its carbon graphite, with no barrier": [0, 0, 0, 0, 0, 0, 0.014], "C left in broken ligands by its first dose": [0, 0, 0.07, 0.87, 5.6, 7.5, 11], "at_400_°C_where_the_cycles_give_no_growth": {"left_on_each_nm2": {"Si*": 20, "cyclo[CCCCHCH]*": 2.3, "N*": 2.1, "Sc(cyclo[CCHCHCHCH])(Cp)*": 0.26}, "most_limiting_step": "None was confirmed. Making Sc(cyclo[CCHCHCHCH])(Cp)* → Sc(Cp)* + cyclo[CCHCHCHCH]* ten times faster both ways raises the growth a few cycles later from 0.00094 to 0.0019, the most of 19 tried that pile up no residue, but that gain fades. Over the last 20 of 200 more cycles the mean growth is 0.00012 with that haste, and 0.00045 without. No other step was followed so long."}}, "optB88-vdW": {"outcomes": {"50 to 650 °C": "no growth of ScSi, with solid SiC favoured"}, "°C": [100, 150, 200, 250, 300, 350, 400], "Sc in a cycle": [0, 0, 0, 0, 0, 0, 0], "Si in a cycle": [0, 0, 0, 0, 0, 0, 0], "Sc from the precursor alone, with no sink for its carbon": [0, 0, 0, 0, 0, 0.026, 0], "Sc from the precursor alone, if its residues can form solids, and its carbon graphite, with no barrier": [0, 0, 0, 0, 0, 0.029, 0.0052], "C left in broken ligands by its first dose": [0, 0.015, 0.2, 1.9, 6.1, 6.8, 8.9], "at_400_°C_where_the_cycles_give_no_growth": {"left_on_each_nm2": {"Si*": 19, "cyclo[CCCCHCH]*": 2.1, "N*": 1.9, "C2*": 1.0}, "most_limiting_step": "None was confirmed. Making SiH4* → SiH3* + H* ten times faster both ways raises the growth a few cycles later from 3.4e-06 to 2.1e-05, the most of 34 tried that pile up no residue, but that gain fades. Over the last 20 of 200 more cycles the mean growth is 3.5e-06 with that haste, and 2.4e-06 without. No other step was followed so long."}}, "RPBE": {"outcomes": {"50 to 650 °C": "no growth of ScSi"}, "°C": [100, 150, 200, 250, 300, 350, 400], "Sc in a cycle": [0, 0, 0, 0, 0, 0, 0], "Si in a cycle": [0, 0, 0, 0, 0, 0, 0], "Sc from the precursor alone, with no sink for its carbon": [0, 0, 0, 0, 0, 0, 0], "Sc from the precursor alone, if its residues can form solids, and its carbon graphite, with no barrier": [0, 0, 0, 0, 0, 0, 0], "C left in broken ligands by its first dose": [0, 0, 0, 0, 0, 0, 0], "at_400_°C_where_the_cycles_give_no_growth": {"left_on_each_nm2": {"Si*": 18}, "most_limiting_step": "Sc(Me-amd)Cp2(g) → Sc(Me-amd)Cp2*, in the dose and purge of Sc(Me-amd)Cp2. Its barrier on the bare face is 0.06 eV. Made ten times faster both ways, it raises the growth a few cycles later from 2.9e-05 to 5.3e-05, the most of 36 tried that pile up no residue. Over the last 20 of 200 more cycles the mean growth is 5e-05 with that haste, and 2.8e-05 without."}}, "rev-vdW-DF2, if every adsorbate crowds every other": {"50 to 250 °C": "no growth of ScSi", "275 to 450 °C": "no growth of ScSi, with solid SiC favoured", "475 to 650 °C": "no growth of ScSi"}}, "one_simulated_cycle": {"about": "Cycle 100 of rev-vdW-DF2's simulation at 400 °C, on each nm². Only the largest amounts are given.", "doses": [{"dose": "Sc(Me-amd)Cp2", "gases_given_off_less_taken_up": {}, "left_after_its_purge": {"Si*": 21, "cyclo[CCCCHCH]*": 2.6, "N*": 1.6, "C2*": 0.61, "CHCC*": 0.32}, "change_in_solids": {}}, {"dose": "SiH4", "gases_given_off_less_taken_up": {}, "left_after_its_purge": {"Si*": 21, "cyclo[CCCCHCH]*": 2.6, "N*": 1.6, "C2*": 0.62, "CHCC*": 0.32}, "change_in_solids": {}}]}, "simulated_window_up_to_400_°C": {"rev-vdW-DF2": "none", "r²SCAN+rVV10": "none", "optB88-vdW": "none", "RPBE": "none", "agreement": "No functional has one.", "rev-vdW-DF2, if every adsorbate crowds every other": "none"}}